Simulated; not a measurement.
{"formula": "MnSbSe2I", "space_group": "C2/m", "property": "dielectric response", "method": {"name": "r²SCAN+rVV10 finite displacements for the vibrations and the Born charges, by forces and Berry phases, and HSE06 perturbation theory for the electronic permittivity, at 0 K, in its magnetic order and averaged over that order's domains", "program": "dft", "known_error": "In our tests of this method on magnetic insulators in which HSE06 gave a value, most of them with a U, the electronic permittivity was typically 5% from the measured one (12 crystals, whose mean errors reached 10%), and the static one typically 7% (15, many measured at room temperature, whose mean errors reached 21%), but no tested crystal was made of layers or chains."}, "notes": ["Perturbation theory here doesn't take r²SCAN with spin, so the electronic permittivity is HSE06's, on the same structure.", "The indices and the reflectance, at normal incidence, hold well below the gap and above the vibrations, and the polarisability is by Clausius and Mossotti's relation. A single permittivity is a mean over directions, and the single index and the reflectance follow from the mean electronic permittivity. The principal indices are listed lowest first, and the birefringence is their spread.", "Tensors have x along a and y in the plane of a and b, and a Born tensor is that of the atom at its site's listed position, with a row for each direction of the field. An element's sites are numbered in the structure's order.", "The listed frequencies are harmonic, at Γ and transverse, with each degenerate set given once. Stability away from Γ wasn't calculated.", "The values leave out spin–orbit coupling.", "The remaining notes are on the crystal's structure and ground state.", "Without a U, the gap in r²SCAN+rVV10 of a compound with moments on an open d shell can be several times too narrow.", "With spin–orbit coupling a gap in r²SCAN+rVV10 is usually too narrow, so it needn't be nearer the real one than the gap without.", "r²SCAN+rVV10 can choose the wrong magnetic order, or give one to a crystal that really has none."], "caution": "Some of these results are doubtful; see the notes after them.", "structure": {"cell": {"a": 13.299, "b": 4.03, "c": 10.064, "beta": 91.69}, "sites": [["Mn", "2a", 0, 0, 0], ["Mn", "2c", 0, 0, 0.5], ["Sb", "4i", 0.2938, 0, 0.1849], ["Se", "4i", 0.072, 0, 0.7581], ["Se", "4i", 0.3626, 0, 0.9445], ["I", "4i", 0.3642, 0, 0.5745]], "relaxed_in": "r²SCAN+rVV10", "starting_structure": "a measured one from the Crystallography Open Database"}, "values": {"static_permittivity": 30.0, "electronic_permittivity": 9.2, "ionic_permittivity": 20.8, "refractive_index": 3.03, "principal_refractive_indices": [2.732, 3.048, 3.294], "birefringence": 0.562, "reflectance_below_the_gap": 0.254, "electronic_polarisability_Å3_per_formula_unit": 23.6, "static_permittivity_tensor": [[25.7, 0, 7.0], [0, 45.8, 0], [7.0, 0, 18.5]], "electronic_permittivity_tensor": [[8.78, 0, 0.82], [0, 10.9, 0], [0.82, 0, 7.98]], "born_charges_e": [{"site": "Mn1", "mean": 2.89, "tensor": [[4.2, 0, -0.98], [0, 3.06, 0], [-0.41, 0, 1.41]]}, {"site": "Mn2", "mean": 2.95, "tensor": [[2.61, 0, 0.87], [0, 2.78, 0], [-0.14, 0, 3.47]]}, {"site": "Sb", "mean": 4.04, "tensor": [[3.16, 0, 0.57], [0, 6.1, 0], [0.57, 0, 2.87]]}, {"site": "Se1", "mean": -2.48, "tensor": [[-1.83, 0, -0.11], [0, -3.86, 0], [-0.47, 0, -1.76]]}, {"site": "Se2", "mean": -2.63, "tensor": [[-2.99, 0, -0.65], [0, -3.23, 0], [-0.28, 0, -1.66]]}, {"site": "I", "mean": -1.86, "tensor": [[-1.75, 0, 0.24], [0, -1.93, 0], [0.45, 0, -1.89]]}], "infrared_active_frequencies_cm-1": [42, 47, 63, 76, 78, 93, 112, 119, 145, 149, 155, 170, 181, 205, 219], "permittivity_that_each_adds": [3.33, 1.43, 1.88, 2.71, 0.31, 2.67, 4.77, 1.64, 0.77, 0.05, 0.26, 0.39, 0.22, 0.27, 0.09], "other_optical_frequencies_cm-1": [40, 60, 74, 79, 85, 110, 114, 120, 145, 162, 191, 209], "highest_polar_longitudinal_frequency_cm-1": 231}, "ground_state": {"method": "r²SCAN+rVV10", "program": "dft", "energy_above_hull_meV_per_atom": 0, "magnetic_order": "antiferromagnetic"}, "notes_on_the_results": {"notes": ["Light that passes straight through the layers has indices of 2.803 and 3.294, which differ by 0.491.", "For a field straight across the layers the static permittivity is 26.1. Of the 20.8 that the ions add to the mean permittivity, 4.77 comes from the vibration at 112 cm⁻¹ (kinetic energy 56% Mn and 38% Se), 3.33 from that at 42 cm⁻¹ (50% I, 28% Sb and 16% Mn) and 2.71 from that at 76 cm⁻¹ (40% Se, 31% Sb and 27% Mn). The polar vibrations' mean frequency, weighted by what each adds and taken over inverse squares, is 69 cm⁻¹.", "The lowest optical vibration's kinetic energy is 84% Sb and 16% Se, and the highest one's 59% Se and 36% Sb.", "Where the gap without exact exchange is narrow or closed, as it is here, HSE06's electronic permittivity can be far off.", "The structure's symmetry forbids piezoelectricity.", "For comparison, the crystal was relaxed again and calculated wholly in PBEsol, with a U of 3.9 eV on Mn, without dispersion forces. Its volume there is 1.2% smaller. Its gap on the k-mesh is then 1.22 eV. That gives a mean electronic permittivity of 11.37 and a static one of 33.5, with the lowest vibration at 39 cm⁻¹. That relaxation, and any run in PBEsol with phonons or Berry phases, count in this record's times, but not in its values.", "The remaining notes are on the crystal's structure and ground state.", "The ground state's band edges weren't searched for again with spin–orbit coupling, so its gap with that may be too wide."]}, "run_times": {"this_property": ["r²SCAN+rVV10 finite-difference Γ-point phonons with their ground state (20 atoms, 48 k-points, spin-polarised): 17 min on 16 vCPUs (Intel Xeon).", "r²SCAN+rVV10 single point with Berry-phase polarisation, 31 runs (20 atoms, 120 k-points, spin-polarised): 33 s to 5.2 min each on 16 vCPUs (Intel Xeon), summing to 79 min.", "HSE06 single point (20 atoms, 18 k-points, spin-polarised): 2.7 min on 16 vCPUs (Intel Xeon).", "HSE06 DFPT permittivity and Born charges with their ground state (20 atoms, 18 k-points, further k-points of its own for the field's response, spin-polarised): 77 min on 32 vCPUs (Intel Xeon).", "PBEsol+U single point (20 atoms, 24 k-points, spin-polarised): 10 s on 16 vCPUs (AMD EPYC).", "PBEsol+U relaxation, 2 runs (20 atoms, spin-polarised): 29 s (80 k-points, 2 steps) and 31 s (24 k-points, 9 steps) on 16 vCPUs (AMD EPYC).", "PBEsol+U single point with band energies, 3 runs (20 atoms, 80 k-points, spin-polarised): from 30 s (bands at 15 k-points) to 73 s (bands at 107 k-points) on 16 vCPUs (AMD EPYC), summing to 2.6 min.", "PBEsol+U DFPT Γ-point phonons, permittivity and Born charges with their ground state (20 atoms, 48 k-points, further k-points of its own for the field's response, spin-polarised): 13 min on 16 vCPUs (Intel Xeon).", "Together these used 72 vCPU-hours."]}}